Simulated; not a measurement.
{"formula": "C13H13NO", "space_group": "P-1", "property": "refractive index and optical absorption", "method": {"name": "r²SCAN+rVV10 by independent particles, moved to HSE06's gap, without excitons, local fields, phonons or spin–orbit coupling", "program": "dft", "known_error": "In our tests on three crystals of molecules or rare-gas atoms the refractive index was 6 to 9% too high, partly because their relaxed cells are denser than the measured ones."}, "notes": ["Local fields, which are strong in a molecule or a molecular ion, would lower the index most along its bonds, and can halve the birefringence, though they hardly changed a carbonate's.", "The onsets rest on HSE06's gap, which is too narrow in such crystals, and leave out excitons, which lower a real edge and so take back much of that error, or reverse it. In our two tests, that gap lay 0.3 and 0.4 eV above the measured edge of absorption.", "Coordinates of k are in the reciprocal axes of the conventional cell.", "The remaining notes are on the crystal's structure and ground state.", "In a crystal of molecules, the gap in r²SCAN+rVV10 was typically 35 to 45% narrower than by G₀W₀ in our tests."], "values": {"refractive_index_at_long_wavelengths": 1.8, "electronic_permittivity": 3.22, "refractive_index_at_589_nm": 1.84, "refractive_index_at_589_nm_by_polarisation": {"nearly perpendicular to the ac plane": 1.7, "at 10° from a": 1.82, "nearly perpendicular to the ab plane": 2.0}, "birefringence_at_long_wavelengths": 0.263, "birefringence_at_589_nm": 0.298, "abbe_number": 23, "onset_of_direct_absorption_at_1_per_μm_eV": 4.61, "onset_above_band_gap_eV": 0.1, "onset_of_direct_absorption_at_10_per_μm_eV": 4.72, "direct_absorption_at_589_nm_per_μm": 0, "efficiency_of_an_ideal_solar_cell_0.5_μm_thick_by_direct_absorption_percent": 0.0}, "structure": {"cell": {"a": 5.473, "b": 7.664, "c": 11.616, "alpha": 92, "beta": 92.27, "gamma": 90.78}, "sites": [["C", "2i", 0.0347, 0.2599, 0.4495], ["C", "2i", 0.0809, 0.7264, 0.787], ["C", "2i", 0.1283, 0.3595, 0.261], ["C", "2i", 0.1707, 0.8275, 0.5987], ["C", "2i", 0.1846, 0.3523, 0.3781], ["C", "2i", 0.2295, 0.8218, 0.7162], ["C", "2i", 0.2232, 0.8729, 0.1651], ["C", "2i", 0.2644, 0.8528, 0.2826], ["C", "2i", 0.33, 0.8245, 0.9583], ["C", "2i", 0.3721, 0.7946, 0.0843], ["C", "2i", 0.388, 0.3264, 0.7584], ["C", "2i", 0.4327, 0.3071, 0.8765], ["C", "2i", 0.4603, 0.753, 0.3202], ["H", "2i", -0.0116, 0.7024, 0.9532], ["H", "2i", 0.0772, 0.2563, 0.5412], ["H", "2i", 0.0727, 0.9527, 0.1352], ["H", "2i", 0.1472, 0.9177, 0.3432], ["H", "2i", 0.2436, 0.4342, 0.2061], ["H", "2i", 0.2268, 0.4975, 0.9291], ["H", "2i", 0.2873, 0.9036, 0.5454], ["H", "2i", 0.2332, 0.4027, 0.7294], ["H", "2i", 0.2801, 0.9613, 0.9462], ["H", "2i", 0.3469, 0.4206, 0.4136], ["H", "2i", 0.3905, 0.892, 0.7507], ["H", "2i", 0.4989, 0.8028, 0.9134], ["H", "2i", 0.4964, 0.7375, 0.4117], ["O", "2i", 0.2867, 0.3813, 0.9558], ["N", "2i", 0.1407, 0.7066, 0.9052]], "relaxed_in": "r²SCAN+rVV10", "starting_structure": "a measured one from the Crystallography Open Database"}, "ground_state": {"method": "r²SCAN+rVV10", "program": "dft", "energy_above_hull_meV_per_atom": 158, "magnetic_order": "none"}, "notes_on_the_results": {"notes": ["Every transition is moved up by 0.80 eV, which makes the least direct gap 4.51 eV, as in HSE06. That is also its band gap, to within 0.02 eV.", "The transition across r²SCAN+rVV10's least direct gap, at the zone-boundary point k = (0.5, 0, −0.5), is forbidden or nearly so: its Kane energy 2|p|²/m is under 0.01 eV. The first transition at that point whose mean Kane energy is 1 eV or more lies 0.56 eV higher.", "Some polarisation reaches 1 per μm at 4.58 eV, and at 4.73 eV all of them do, a spread of 0.14 eV. The first polarisation lies at 34° from a and the last at 39° from c, 79° apart.", "Up to 12 eV, the mean ε₂, smoothed by 0.1 eV, has a peak of 5.9 at 5.8 eV.", "The remaining notes are on the crystal's structure and ground state.", "Its volume ends 7% smaller than in the measured structure from which it began. The calculation leaves out thermal and zero-point expansion."]}, "run_times": {"this_property": ["HSE06 single point with band energies (56 atoms, 12 k-points, bands at 6 k-points): 27 s on 16 vCPUs (AMD EPYC).", "r²SCAN+rVV10 single point with independent-particle optics (56 atoms, 36 k-points, 18-point k-mesh for the optics, 201 bands, k·p interpolation between the k-points): 36 s on 16 vCPUs (AMD EPYC).", "r²SCAN+rVV10 single point with independent-particle optics (56 atoms, 36 k-points, 1 k-point for the optics, 81 empty bands): 24 s on 16 vCPUs (AMD EPYC).", "Together these used 23 vCPU-minutes."]}}